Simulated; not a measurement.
{"formula": "In7Cr9S24", "space_group": "Cm", "property": "surface energy and band edges", "of": {"face": "(1 3 -1)", "terminations": ["half a plane of In, with InCr5S12 at 1.31 Å beneath it as cut", "half a plane of In, with In2Cr4S12 at 1.29 Å beneath it as cut"]}, "method": {"name": "r²SCAN on a slab", "program": "dft"}, "notes": ["The cut leaves half of one plane on each side, and a face that ends in a whole plane can have very different values.", "The cut breaks 5.6 Cr–S (2.41 to 2.50 Å) and 3.1 In–S (2.45 to 2.70 Å) bonds per nm², for the two new faces together.", "The slab's two sides differ, so its energy and stress are their means, and any pair of numbers is in the order of the terminations.", "The slab is bare and stoichiometric. A learned potential (PET-OMat) chose its cut and starting positions, from which r²SCAN relaxed it, with its middle held.", "The remaining notes are on the crystal's structure and ground state.", "r²SCAN can choose the wrong magnetic order, or give one to a crystal that really has none."], "caution": "Some of these results are doubtful; see the notes after them.", "values": {"mean_surface_energy_J_per_m2": null, "ionisation_energy_eV": null, "electron_affinity_eV": null}, "structure": {"cell": {"a": 12.611, "b": 22.011, "c": 7.273, "beta": 124.75}, "sites": [["In", "2a", 0, 0, 0], ["In", "2a", 0.2465, 0, 0.7464], ["In", "2a", 0.612, 0, 0.8876], ["In", "4b", 0.245, 0.3329, 0.7427], ["In", "4b", 0.3607, 0.2421, 0.3553], ["Cr", "2a", 0.6253, 0, 0.367], ["Cr", "4b", 0.1271, 0.165, 0.3663], ["Cr", "4b", 0.1273, 0.1659, 0.8798], ["Cr", "4b", 0.3671, 0.0863, 0.3571], ["Cr", "4b", 0.37, 0.4176, 0.3733], ["S", "2a", 0.3671, 0, 0.575], ["S", "2a", 0.3882, 0, 0.1588], ["S", "2a", 0.859, 0, 0.5851], ["S", "2a", 0.8689, 0, 0.1507], ["S", "4b", 0.1029, 0.4236, 0.5941], ["S", "4b", 0.1059, 0.0913, 0.6051], ["S", "4b", 0.1147, 0.2376, 0.1123], ["S", "4b", 0.118, 0.2379, 0.6135], ["S", "4b", 0.1359, 0.0917, 0.1292], ["S", "4b", 0.1405, 0.42, 0.1624], ["S", "4b", 0.3555, 0.1577, 0.5896], ["S", "4b", 0.3559, 0.1591, 0.1071], ["S", "4b", 0.3868, 0.3391, 0.1577], ["S", "4b", 0.3892, 0.3373, 0.6151]], "relaxed_in": "r²SCAN", "starting_structure": "a calculated one from the Materials Project", "slab": {"atoms": 160, "thickness_A": 10.3, "surface_cell": {"a": 10.36, "b": 30.99, "gamma": 89.7}}}, "ground_state": {"method": "r²SCAN", "program": "dft", "energy_above_hull_meV_per_atom": 6, "magnetic_order": "antiferromagnetic"}, "notes_on_the_results": {"notes": ["The slab, or the cell that it's set against, may not have kept the crystal's state of spins and orbitals, since the slab has under a quarter of that cell's gap. So its figures are unreliable, and none is given as a value.", "The remaining notes are on the crystal's structure and ground state.", "Without a U, the gap in r²SCAN of a compound with moments on an open d shell can be several times too narrow."], "on_the_method": {"known_error": "None applies, since it gives no value."}}, "run_times": {"this_property": ["The learned potential PET-OMat, first guess at the structure, which DFT may not use (80 atoms): 17 s on 4 vCPUs (AMD EPYC).", "The learned potential PET-OMat, screening and relaxations of candidate slabs, 5 runs: from 12 s (at most 96 atoms) to 11 min (at most 200 atoms, 9 faces) on 16 vCPUs, summing to 21 min.", "r²SCAN single point, 7 runs (spin-polarised): from 60 s (80 atoms, 6 k-points, cell with vacuum) to 27 min (240 atoms, 3 k-points, cell with vacuum) on 16 vCPUs, summing to 42 min.", "r²SCAN single point, 8 runs (spin-polarised): from 12 min (160 atoms, 12 k-points, cell with vacuum) to 42 min (240 atoms, 12 k-points, cell with vacuum) on 32 vCPUs, summing to 3.2 h.", "r²SCAN relaxation in a fixed cell, 6 runs (spin-polarised, cell with vacuum): from 7.9 min (160 atoms, 3 k-points, 7 steps) to 26 min (240 atoms, 8 k-points, 6 steps) on 32 vCPUs, summing to 92 min.", "r²SCAN relaxation in a fixed cell, 2 runs (spin-polarised, cell with vacuum): 3.8 min (80 atoms, 12 k-points, 7 steps) and 6.9 min (160 atoms, 3 k-points, 6 steps) on 16 vCPUs (AMD EPYC).", "r²SCAN single point, out of memory, 2 runs (240 atoms, spin-polarised, cell with vacuum): 42 s (24 k-points) and 44 s (12 k-points) on 16 vCPUs (Intel Xeon).", "r²SCAN single point with band energies, 3 runs (spin-polarised): from 52 s (80 atoms, 12 k-points, bands at 1 k-point) to 41 min (160 atoms, 12 k-points, bands at 17 k-points, cell with vacuum) on 16 vCPUs, summing to 43 min.", "HSE06 single point with band energies (80 atoms, 4 k-points, bands at 1 k-point, spin-polarised): 3.9 min on 32 vCPUs (AMD EPYC).", "HSE06 single point (80 atoms, 6 k-points, spin-polarised, cell with vacuum): 11 min on 16 vCPUs (AMD EPYC).", "Together these used 187 vCPU-hours.", "These runs were for 4 cuts of its faces together."]}}